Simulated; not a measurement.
{"formula": "CdCr2O4", "space_group": "Fd-3m", "property": "the electronic permittivity and Born charges in a chosen functional, on the same structure", "method": {"name": "the electrons' response, starting from the crystal as relaxed in r²SCAN+U (U = 1 eV on Cr)", "program": "our DFT code", "settings": {"functional": "pbesol"}, "run_in": "PBEsol", "as_run": ["Our DFT code calculated the response to a field by perturbation theory in PBEsol, on the structure from r²SCAN+U, in its magnetic order."], "by_quantity": ["birefringence: PBEsol, on the structure from r²SCAN+U, of the electrons alone, at long wavelengths; in size", "electronic permittivity: PBEsol, on the structure from r²SCAN+U", "refractive index: PBEsol, on the structure from r²SCAN+U, of the electrons alone, at long wavelengths"], "in_general": "Perturbation theory in the chosen functional, with no U, gives the electrons' response to a uniform field, with local fields and exchange and correlation. The structure and magnetic order stay the ground state's, so a difference between functionals is the electrons' alone. Against about 20 crystals' measurements, the mean permittivity in PBEsol was typically 10% high, in r²SCAN 4% high and in HSE06 2% off, more at narrow gaps. Our DFT code, or in a repeat VASP, gives the permittivity and the Born charges, and our own scripts impose the crystal's symmetry and the charges' sum rule, and take square roots for the indices."}, "values": {"electronic_permittivity_in_PBEsol": 6.58, "refractive_index_in_PBEsol": 2.565, "birefringence_in_PBEsol": 0}, "structure": {"origin_choice": 2, "cell": {"a": 8.624}, "sites": [["Cd", "8a", 0.125, 0.125, 0.125], ["Cr", "16d", 0.5, 0.5, 0.5], ["O", "32e", 0.2685, 0.2685, 0.2685]], "relaxed_in": "r²SCAN+U (U = 1 eV on Cr)", "starting_structure": "a measured one from the Crystallography Open Database"}, "notes_on_the_results": {"notes": ["Our DFT code calculated the response to a field by perturbation theory in PBEsol, on the structure from r²SCAN+U, in its magnetic order.", "Electronic permittivity ε∞, with the ions held: 6.58. Well below the gap and above the vibrations, the mean gives a refractive index of 2.565.", "Born charges in e, as means over directions: Cd +2.38, Cr +3.10 (principal values +2.33, +2.33 and +4.63), O −2.14."]}, "run_times": {"this_calculation": ["Our DFT code, PBEsol single point (14 atoms, 5×5×5 k-mesh, spin-polarised): 10 s on 4 vCPUs (Intel Xeon).", "Our DFT code, PBEsol DFPT permittivity and Born charges with their ground state (14 atoms, 5×5×5 k-mesh, 6×6×6 k-mesh for the field's response in a reduced basis, spin-polarised): 45 s on 16 vCPUs (AMD EPYC).", "Together these used 13 vCPU-minutes."]}}